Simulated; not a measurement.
{"formula": "Ag2CoAlF7", "space_group": "P-1", "property": "phonon spectrum", "method": {"name": "harmonic phonons by finite displacements in r²SCAN+U", "program": "Our DFT code for the forces and phonopy 4.13 for the interpolation, with our own scripts for the force constants and sums", "known_error": "In our tests of r²SCAN, 11 of 136 crystals with a measured structure had an imaginary mode, and in 7 crystals whose lowest mode was at 20i to 73i cm⁻¹, VASP's lay within 9 cm⁻¹ of it."}, "notes": ["The force constants are from frozen waves at 8 distinct wavevectors, on a superlattice that is at least 14 Å across.", "The LO–TO splitting is from Born charges and ε∞ found by perturbation theory in our DFT code with PBEsol+U, on the crystal as relaxed in PBEsol+U, with a U of 3.32 eV on Co, so the longitudinal modes and the highest frequency are less sure than the rest.", "The optical frequencies at Γ are without the shift of the longitudinal modes.", "The zone's boundary is listed only where a wave doubles the cell.", "The forces are those of its calculated ferrimagnetic order at 0 K.", "The dispersion's lines are in the reciprocal axes of the conventional cell, and run from Γ up to the wave that doubles the primitive cell. A point with * is interpolated, which is least sure for the lowest branches, and can make a real mode imaginary. At ζ = 0 the longitudinal modes have their shift for that direction.", "A negative frequency is an imaginary one.", "Wavevectors q are in the reciprocal axes of the conventional cell.", "The remaining notes are on the crystal's structure and ground state.", "In our tests on five chlorides and bromides, the gap in r²SCAN with a U was up to 1.5 eV too narrow. We have tested no fluoride, whose gap may be several eV too narrow.", "r²SCAN+U can choose the wrong magnetic order, or give one to a crystal that really has none.", "With a U, an order of the d orbitals can distort a crystal far more than it really does."], "caution": "Some of these results are doubtful; see the notes after them.", "structure": {"cell": {"a": 7.215, "b": 7.265, "c": 7.282, "alpha": 88.22, "beta": 60.38, "gamma": 60.71}, "sites": [["Ag", "1a", 0, 0, 0], ["Ag", "1b", 0, 0, 0.5], ["Ag", "1c", 0, 0.5, 0], ["Ag", "1d", 0.5, 0, 0], ["Co", "1g", 0, 0.5, 0.5], ["Co", "1h", 0.5, 0.5, 0.5], ["Al", "1e", 0.5, 0.5, 0], ["Al", "1f", 0.5, 0, 0.5], ["F", "2i", 0.1294, 0.6218, 0.6202], ["F", "2i", 0.2336, 0.1835, 0.4813], ["F", "2i", 0.2659, 0.7945, 0.1255], ["F", "2i", 0.2725, 0.435, 0.1811], ["F", "2i", 0.3115, 0.1271, 0.7952], ["F", "2i", 0.3852, 0.8205, 0.5623], ["F", "2i", 0.3984, 0.5127, 0.8163]], "relaxed_in": "r²SCAN+U (U = 2.3 eV on Co)", "starting_structure": "a calculated one from the Materials Cloud three-dimensional crystals database, as copied in the data set Massive Atomic Diversity"}, "values": {"has_imaginary_modes": true, "most_imaginary_frequency_cm-1": -19, "most_imaginary_at": "q = (1/2, 1/2, 1/2)", "highest_frequency_cm-1": 678, "optical_frequencies_at_gamma_cm-1": [7, 17, 44, 44, 50, 52, 57, 61, 72, 74, 88, 92, 99, 112, 121, 129, 134, 137, 140, 148, 150, 155, 166, 167, 177, 181, 191, 208, 219, 222, 234, 236, 258, 262, 281, 281, 290, 297, 323, 329, 333, 338, 341, 357, 366, 370, 394, 407, 418, 423, 423, 430, 453, 455, 529, 538, 538, 577, 599, 600, 605, 614, 617], "highest_longitudinal_frequency_at_gamma_cm-1": 672, "frequencies_at_zone_boundary_cm-1": {"q = (1/2, 1/2, 1/2)": [-19, 22, 22, 40, 42, 51, 53, 54, 63, 70, 71, 79, 88, 93, 96, 105, 119, 120, 132, 137, 138, 147, 148, 151, 154, 170, 171, 185, 188, 208, 216, 216, 225, 245, 249, 254, 267, 281, 289, 291, 298, 305, 324, 328, 336, 347, 359, 367, 388, 389, 394, 404, 421, 427, 444, 450, 458, 505, 540, 562, 587, 588, 600, 614, 620, 676], "q = (1/2, 0, 0)": [-17, 21, 25, 39, 44, 50, 52, 53, 60, 67, 74, 77, 87, 93, 97, 109, 118, 120, 129, 136, 137, 140, 150, 153, 160, 165, 170, 191, 196, 206, 215, 222, 224, 232, 244, 255, 273, 283, 288, 289, 297, 305, 324, 328, 337, 347, 360, 366, 389, 393, 394, 399, 420, 427, 448, 448, 456, 509, 540, 562, 586, 588, 600, 614, 618, 678], "q = (0, 0, 1/2)": [-14, 18, 26, 37, 48, 49, 50, 54, 59, 63, 69, 80, 86, 98, 99, 112, 115, 120, 124, 135, 136, 146, 148, 156, 161, 163, 180, 187, 201, 204, 211, 215, 216, 236, 246, 250, 256, 267, 290, 300, 315, 320, 323, 323, 338, 351, 365, 368, 376, 392, 402, 411, 416, 423, 426, 458, 470, 481, 548, 563, 584, 599, 611, 617, 633, 642], "q = (0, 1/2, 0)": [-14, 18, 26, 36, 48, 48, 50, 55, 60, 62, 68, 81, 86, 97, 99, 114, 115, 120, 124, 135, 137, 144, 150, 156, 159, 160, 183, 185, 199, 207, 211, 213, 215, 237, 247, 250, 256, 265, 291, 301, 314, 318, 323, 323, 339, 352, 364, 369, 378, 392, 402, 411, 414, 423, 426, 458, 470, 480, 549, 562, 585, 600, 611, 618, 632, 642], "q = (0, 1/2, 1/2)": [-10, 21, 22, 44, 48, 49, 55, 61, 62, 76, 77, 78, 84, 94, 94, 107, 109, 116, 136, 139, 143, 148, 149, 151, 160, 168, 174, 199, 200, 220, 223, 229, 230, 237, 244, 246, 249, 259, 293, 304, 310, 317, 319, 322, 342, 354, 367, 375, 381, 389, 405, 410, 411, 415, 421, 443, 463, 475, 529, 564, 583, 596, 597, 599, 658, 676], "q = (1/2, 1/2, 0)": [13, 16, 43, 46, 49, 50, 56, 56, 68, 69, 79, 79, 89, 90, 93, 93, 111, 111, 129, 130, 139, 139, 144, 147, 164, 165, 174, 181, 203, 203, 215, 216, 239, 240, 251, 253, 276, 281, 285, 286, 305, 307, 319, 321, 336, 337, 365, 367, 388, 391, 404, 405, 419, 420, 460, 462, 470, 472, 541, 541, 591, 591, 610, 610, 647, 649], "q = (1/2, 0, 1/2)": [15, 18, 45, 47, 48, 48, 54, 54, 60, 61, 78, 78, 90, 92, 99, 101, 118, 119, 121, 122, 140, 141, 152, 154, 166, 166, 174, 177, 202, 202, 224, 225, 230, 236, 241, 244, 273, 275, 286, 290, 310, 310, 323, 323, 338, 339, 362, 363, 390, 391, 406, 408, 420, 420, 455, 458, 470, 472, 543, 543, 591, 592, 606, 608, 650, 651]}, "dispersion_cm-1": {"(ζ, 0, 0)": {"ζ = 0": [0, 0, 0, 7, 24, 44, 44, 51, 54, 57, 63, 73, 74, 90, 92, 101, 116, 121, 129, 134, 137, 140, 148, 150, 158, 167, 168, 180, 190, 193, 209, 219, 223, 234, 239, 260, 266, 281, 281, 290, 299, 323, 329, 337, 338, 341, 357, 369, 373, 394, 407, 419, 423, 430, 433, 455, 466, 529, 538, 561, 577, 599, 600, 605, 614, 661], "ζ = 1/4*": [7, 23, 28, 34, 37, 43, 54, 58, 58, 64, 68, 75, 75, 89, 99, 109, 111, 114, 126, 129, 136, 140, 146, 156, 161, 170, 177, 187, 193, 201, 203, 215, 221, 236, 243, 255, 266, 283, 290, 291, 295, 315, 328, 331, 335, 343, 366, 369, 376, 391, 399, 404, 422, 438, 438, 454, 460, 516, 539, 563, 581, 595, 599, 612, 614, 669], "ζ = 1/2": [-17, 21, 25, 39, 44, 50, 52, 53, 60, 67, 74, 77, 87, 93, 97, 109, 118, 120, 129, 136, 137, 140, 150, 153, 160, 165, 170, 191, 196, 206, 215, 222, 224, 232, 244, 255, 273, 283, 288, 289, 297, 305, 324, 328, 337, 347, 360, 366, 389, 393, 394, 399, 420, 427, 448, 448, 456, 509, 540, 562, 586, 588, 600, 614, 618, 678]}, "(0, ζ, 0)": {"ζ = 0": [0, 0, 0, 8, 24, 44, 45, 51, 55, 58, 63, 72, 76, 91, 92, 99, 116, 121, 129, 135, 137, 140, 148, 150, 161, 167, 168, 177, 182, 195, 208, 219, 223, 234, 240, 258, 263, 281, 281, 296, 302, 323, 329, 338, 341, 342, 357, 369, 379, 394, 408, 419, 423, 426, 430, 453, 457, 529, 538, 565, 577, 599, 604, 614, 617, 646], "ζ = 1/4*": [11, 21, 24, 29, 36, 46, 50, 53, 56, 64, 67, 73, 80, 91, 99, 107, 109, 117, 130, 132, 142, 145, 149, 155, 156, 162, 174, 182, 189, 205, 208, 216, 221, 232, 239, 251, 259, 288, 291, 292, 301, 321, 328, 332, 335, 351, 361, 368, 379, 397, 401, 415, 417, 425, 432, 452, 457, 510, 543, 564, 582, 599, 607, 616, 625, 644], "ζ = 1/2": [-14, 18, 26, 36, 48, 48, 50, 55, 60, 62, 68, 81, 86, 97, 99, 114, 115, 120, 124, 135, 137, 144, 150, 156, 159, 160, 183, 185, 199, 207, 211, 213, 215, 237, 247, 250, 256, 265, 291, 301, 314, 318, 323, 323, 339, 352, 364, 369, 378, 392, 402, 411, 414, 423, 426, 458, 470, 480, 549, 562, 585, 600, 611, 618, 632, 642]}, "(0, 0, ζ)": {"ζ = 0": [0, 0, 0, 7, 24, 44, 47, 51, 54, 57, 64, 73, 76, 92, 92, 99, 116, 121, 129, 134, 137, 143, 148, 152, 157, 167, 167, 177, 184, 196, 208, 219, 226, 234, 237, 258, 263, 281, 281, 293, 308, 323, 329, 338, 339, 341, 357, 370, 377, 394, 408, 419, 423, 427, 430, 453, 456, 529, 538, 565, 577, 599, 603, 614, 617, 647], "ζ = 1/4*": [11, 20, 25, 28, 37, 48, 50, 54, 55, 64, 67, 73, 79, 92, 98, 105, 110, 119, 130, 136, 142, 144, 150, 154, 156, 160, 173, 180, 195, 202, 208, 217, 225, 230, 235, 255, 258, 287, 291, 296, 301, 323, 327, 332, 335, 349, 361, 368, 377, 397, 402, 415, 417, 425, 433, 452, 457, 510, 543, 564, 582, 598, 607, 616, 626, 645], "ζ = 1/2": [-14, 18, 26, 37, 48, 49, 50, 54, 59, 63, 69, 80, 86, 98, 99, 112, 115, 120, 124, 135, 136, 146, 148, 156, 161, 163, 180, 187, 201, 204, 211, 215, 216, 236, 246, 250, 256, 267, 290, 300, 315, 320, 323, 323, 338, 351, 365, 368, 376, 392, 402, 411, 416, 423, 426, 458, 470, 481, 548, 563, 584, 599, 611, 617, 633, 642]}}, "density_of_states": {"bin_width_cm-1": 40, "percent_of_modes": [5, 12, 9, 10, 7, 8, 5, 6, 6, 7, 6, 4, 1, 2, 4, 3, 2], "percent_imaginary": 0.3}, "mean_frequency_cm-1": null, "zero_point_energy_meV_per_atom": null, "vibrational_entropy_J_per_K_mol_atoms": null, "isochoric_heat_capacity_J_per_K_mol_atoms": null}, "ground_state": {"method": "r²SCAN+U", "program": "our DFT code", "energy_above_hull_meV_per_atom": 6, "magnetic_order": "ferrimagnetic"}, "notes_on_the_results": {"notes": ["There are imaginary modes at 5 of the 8 wavevectors that were calculated. The lowest calculated mode is 19i cm⁻¹ at q = (1/2, 1/2, 1/2). It has 65% of its kinetic energy on Ag and 35% on F. So the crystal would probably distort at 0 K, unless zero-point motion prevents it. Heat can make such a structure stable, which harmonic phonons can't show.", "The sums over the modes don't count as values, since they need every mode to be real. With every imaginary mode, which is 0.3% of all, taken as a real one of the same size, the sums over the zone give a mean frequency of 263 cm⁻¹, a zero-point energy of 49.0 meV per atom, and at 298 K an entropy of 29.1 and a heat capacity of 21.1 J/(K·mol of atoms).", "Its d or f orbitals are ordered, and how its modes split depends on which of their states the search found.", "The remaining notes are on the crystal's structure and ground state.", "The crystal's structure is within 0.1 Å of space group C2/c.", "The crystal's relaxation began in space group Imma with 22 atoms in the primitive cell, and didn't keep that symmetry.", "Its opposed Co moments are equal, as in an antiferromagnet, and it counts as ferrimagnetic only because no symmetry relates their sites."]}, "run_times": {"this_property": ["Our DFT code, r²SCAN+U single point, 323 runs (spin-polarised): from 63 s (22 atoms, 192 k-points) to 7.3 min (44 atoms, 96 k-points) on 16 vCPUs (AMD EPYC), summing to 17 h.", "Our DFT code, PBEsol+U single point, 3 runs (22 atoms, spin-polarised): from 12 s (48 k-points) to 28 s (5×5×5 k-mesh) on 16 vCPUs, summing to 61 s.", "Our DFT code, PBEsol+U single point, 2 runs (22 atoms, 3×3×3 k-mesh, spin-polarised, light settings): 14 s each on 4 vCPUs (AMD EPYC).", "Our DFT code, PBEsol+U search for the lowest filling of the orbitals, 2 runs (22 atoms, 12 k-points, spin-polarised, light settings): 15 to 82 s each on 4 vCPUs (AMD EPYC).", "Our DFT code, PBEsol+U relaxation (22 atoms, 48 k-points, spin-polarised, 6 steps): 26 s on 16 vCPUs (AMD EPYC).", "Our DFT code, PBEsol+U single point with band energies, 2 runs (22 atoms, 5×5×5 k-mesh, spin-polarised): 21 s (bands at 7 k-points) and 38 s (bands at 112 k-points) on 16 vCPUs (AMD EPYC).", "Our DFT code, PBEsol+U DFPT permittivity and Born charges with their ground state (22 atoms, 4×4×4 k-mesh, 4×4×4 k-mesh for the field's response in a reduced basis, spin-polarised): 4.7 min on 16 vCPUs (AMD EPYC).", "phonopy, phonon spectrum and thermal properties from given force constants (22 atoms): 12 s on 4 vCPUs (AMD EPYC).", "phonopy, phonon density of states from given force constants (22 atoms): 5 s on 4 vCPUs (AMD EPYC).", "phonopy, phonon dispersion from given force constants (22 atoms): 2 s on 4 vCPUs (AMD EPYC).", "Together these used 277 vCPU-hours."]}}